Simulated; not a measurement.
{"formula": "MnRh3Ga4", "space_group": "P4/mmm", "property": "plasma frequency and Fermi velocity", "method": {"name": "r²SCAN", "program": "The DFT code and BoltzTraP2 26.3.1", "known_error": "In our tests on 28 metals, its plasma frequencies missed the measured ones by 13% in the median and were mostly too high, most of all in the magnets Fe and FeSn, at 1.7 and 2.6 times the measured."}, "notes": ["BoltzTraP2 interpolated the bands from 1156 irreducible k-points. The sums over the Fermi surface are at 300 K, without spin–orbit coupling. The plasma frequency is Drude's, unscreened. All electrons are taken to have one mean free path λ, which isn't calculated. Correlations that make electrons heavier are left out.", "These are the figures of the magnetic order that is given, and can change much with that order.", "The remaining notes are on the crystal's structure and ground state.", "r²SCAN can give a metal moments that are too large, or that the real one lacks, and can choose the wrong order."], "values": {"plasma_frequency_eV": 4.08, "rms_fermi_velocity_1e5_m_per_s": 5.73, "resistivity_times_mean_free_path_1e-16_ohm_m2": 19.3, "lowest_plasma_frequency_eV": 3.95, "highest_plasma_frequency_eV": 4.32, "resistivity_times_mean_free_path_along_best_axis_1e-16_ohm_m2": 17.5, "resistivity_times_mean_free_path_along_worst_axis_1e-16_ohm_m2": 20.4, "spin_polarisation_of_current_percent": 20}, "structure": {"cell": {"a": 2.953, "c": 12.543}, "sites": [["Mn", "1a", 0, 0, 0], ["Rh", "1b", 0, 0, 0.5], ["Rh", "2g", 0, 0, 0.2563], ["Ga", "2h", 0.5, 0.5, 0.1307], ["Ga", "2h", 0.5, 0.5, 0.3768]], "relaxed_in": "r²SCAN", "starting_structure": "a calculated one from the Alexandria database"}, "ground_state": {"method": "r²SCAN", "program": "dft", "energy_above_hull_meV_per_atom": 41, "magnetic_order": "ferromagnetic"}, "notes_on_the_results": {"notes": ["The plasma frequency is 3.95 eV in the ab plane and 4.32 along c, with a root mean square of 4.08.", "The resistivity times λ is 20.4 × 10⁻¹⁶ Ω m² in the ab plane and 17.5 along c, with a harmonic mean of 19.3.", "The mean plasma frequency is 3.16 eV for the majority spin and 2.58 eV for the minority spin, which add in squares. In these sums the two spins have 0.14 and 0.13 states per eV and atom, with root-mean-square velocities of 6.21 and 5.18 × 10⁵ m/s. With one relaxation time, the current's spin polarisation is 20%, in favour of the majority spin."]}, "run_times": {"this_property": ["r²SCAN single point with band energies, 8 runs (8 atoms, 800 k-points, spin-polarised): from 14 s (bands at 198 k-points) to 37 s (bands at 578 k-points) on 16 vCPUs (AMD EPYC), summing to 2.9 min.", "BoltzTraP2, band interpolation and Boltzmann transport, 4 runs (8 atoms, 15 bands): from 11 s (432 irreducible k-points) to 20 s (1,156 irreducible k-points) on 4 vCPUs (AMD EPYC), summing to 56 s.", "Together these used 49 vCPU-minutes."]}}